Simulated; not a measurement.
{"material": "GaN with Y on 41.7% of the cation sites, stress-free", "series": ["GaN with 20 X on cation sites, in a cell of 48 formula units, stress-free: the element X changes", "GaN with n Y on cation sites, in a cell of 48 formula units, stress-free: the number n changes"], "method": "Plane-wave PAW DFT in our DFT code, with static nuclei, in a neutral periodic cell of 48 formula units, Ga28Y20N48. Structures were searched with the learned potential PET-MAD, which also proposed the steps, and relaxed on r²SCAN+rVV10's forces at the k-point (¼, ¼, ¼). Values in r²SCAN, PBEsol and LDA are each relaxed again in that functional, on its own lattice, and HSE06's are single points on the r²SCAN+rVV10 structures. Energies, gaps and charges are taken on four k-points that include Γ, after a search for lower electronic states, which also tries spin in the main method, and in the others if the gap is narrow. A gap is between the last filled and the first empty level there, a defect's included. The smooth cutoff is centred at 570 eV, or 510 eV in HSE06. The cell's size and c/a are free, and it keeps its hexagonal or cubic shape. The cations are in one fixed quasi-random arrangement. Coordinations are Hoppe's effective ones, with their weighted bond lengths. The layered structure is the wurtzite's own cell, relaxed with each column's mean buckling held at zero, so it needn't be a minimum. Rock salt and zinc blende have a quasi-random arrangement of their own. Two cells' levels are lined up by the mean electrostatic potential at their N atoms. There is no vibrational, surface or interface energy.", "known_errors": ["The checks against measurements give mean differences, for r²SCAN+rVV10 unless another method is named. Our marks were set beforehand. A value's is in brackets, and changes between compositions or stresses have to be within 50% of their size, with 80% going the right way.", "The lattice constant a, against AlScN and GaScN films: 0.8% off on 13 values (mark 1%); the changes are 31% off; 9 of 9 go the right way. This met our marks.", "The ratio c/a, against AlScN, AlBN, GaScN and ZnMgO films: 0.9% off on 20 values (mark 1.5%); the changes are 33% off; 12 of 12 go the right way. This met our marks.", "The HSE06 gap, against AlScN, AlBN, AlYN and ZnMgO films: 12% off on 13 values (mark 10%); the changes are 39% off; 7 of 8 go the right way. This missed our marks.", "The dopant's share past which rock salt is lower than wurtzite, against where it first appears in films: 33% off on 4 values (mark 25%). This missed our marks. It's 49% against 35 to 40% in AlScN, 37% against 58% in ZnMgO, and 19% against 30% in AlCrN.", "Other dopants weren't checked, nor the effects of vacancies or strain.", "VASP's r²SCAN+rVV10 differs by 1% on 7 energies (of 339 meV per formula unit on average).", "In undoped crystals, on 33 energies (of 350 meV per formula unit on average), the differences from the RPA are 3% for r²SCAN+rVV10, 5% for r²SCAN, 9% for PBEsol, 6% for LDA and 4% for HSE06.", "A doped cell's stress-free phases are searched twice, the second time harder. So a lower form may remain.", "Another quasi-random arrangement of the dopants changed 36 energies between phases by 5% on average, and 27 meV per formula unit at most."], "doubts": ["Some of these results are doubtful; see the notes after them."], "energy_over_the_wurtzite_phase_meV_per_formula_unit": {"layered hexagonal (held flat)": {"r²SCAN+rVV10": 178.6, "r²SCAN": 183.6, "PBEsol": 159.7, "LDA": 165.0, "HSE06": 181.3, "methods_agree_on_the_sign": "yes"}, "rock salt": {"r²SCAN+rVV10": 289.2, "PBEsol": 269.4, "LDA": 265.3, "HSE06": 341.2, "methods_agree_on_the_sign": "yes among these, but there is no value in r²SCAN"}, "zinc blende": {"r²SCAN+rVV10": 82.3, "r²SCAN": 81.7, "PBEsol": 78.4, "LDA": 78.8, "HSE06": 87.5, "methods_agree_on_the_sign": "yes"}}, "lowest_of_these": {"r²SCAN+rVV10": "wurtzite", "r²SCAN": "wurtzite", "PBEsol": "wurtzite", "LDA": "wurtzite", "HSE06": "wurtzite"}, "changes": {"from": "GaN, stress-free", "the layered hexagonal (held flat) phase's energy over the wurtzite phase's, in meV per formula unit": {"r²SCAN+rVV10": -311.6, "r²SCAN": -311.8, "PBEsol": -308.4, "LDA": -322.0, "HSE06": -308.4, "methods_agree_on_the_sign": "yes"}, "the rock salt phase's energy over the wurtzite phase's, in meV per formula unit": {"r²SCAN+rVV10": -602.1, "PBEsol": -591.1, "LDA": -615.3, "HSE06": -613.9, "methods_agree_on_the_sign": "yes among these, but there is no value in r²SCAN"}, "the zinc blende phase's energy over the wurtzite phase's, in meV per formula unit": {"r²SCAN+rVV10": 68.6, "r²SCAN": 67.7, "PBEsol": 66.8, "LDA": 68.0, "HSE06": 68.6, "methods_agree_on_the_sign": "yes"}, "the wurtzite phase's gap, in eV": {"r²SCAN+rVV10": -0.26, "r²SCAN": -0.23, "PBEsol": -0.17, "LDA": -0.29, "HSE06": -0.35, "methods_agree_on_the_sign": "yes"}, "the wurtzite phase's last filled and first empty levels, in eV": {"HSE06": [-0.63, -0.99]}}, "phases": {"wurtzite": {"search": "PET-MAD relaxed 51 starts, of which 51 kept this phase, and r²SCAN+rVV10 refined 2.", "r²SCAN+rVV10": {"a_A": 3.459, "c_A": 5.321, "c_over_a": 1.538, "mean_u": 0.3935, "least_and_most_buckling_of_a_column_A": [0.31, 0.76], "volume_per_cation_site_A3": 27.57, "by_element": {"Ga": {"coordination": 3.9, "bond_A": 1.981, "bader_charge_e": 1.6}, "Y": {"coordination": 4.0, "bond_A": 2.235, "bader_charge_e": 1.97}, "N": {"coordination": 3.6, "bond_A": 2.048, "bader_charge_e": -1.75}}}, "r²SCAN": {"a_A": 3.466, "c_A": 5.341}, "PBEsol": {"a_A": 3.457, "c_A": 5.315}, "LDA": {"a_A": 3.426, "c_A": 5.266}, "gap_eV": {"r²SCAN+rVV10": 2.11, "r²SCAN": 2.13, "PBEsol": 1.72, "LDA": 1.84, "HSE06": 2.91}}, "layered hexagonal (held flat)": {"r²SCAN+rVV10": {"a_A": 3.618, "c_A": 4.799, "c_over_a": 1.326, "mean_u": 0.5, "least_and_most_buckling_of_a_column_A": [0.0, 0.0], "volume_per_cation_site_A3": 27.2, "by_element": {"Ga": {"coordination": 3.7, "bond_A": 1.993, "bader_charge_e": 1.6}, "Y": {"coordination": 4.6, "bond_A": 2.276, "bader_charge_e": 1.99}, "N": {"coordination": 3.6, "bond_A": 2.072, "bader_charge_e": -1.76}}}, "r²SCAN": {"a_A": 3.623, "c_A": 4.833}, "PBEsol": {"a_A": 3.62, "c_A": 4.763}, "LDA": {"a_A": 3.59, "c_A": 4.714}, "gap_eV": {"r²SCAN+rVV10": 1.6, "r²SCAN": 1.61, "PBEsol": 1.22, "LDA": 1.37, "HSE06": 2.29}, "last_filled_and_first_empty_levels'_shifts_from_the_wurtzite_phase_eV": {"HSE06": [0.59, -0.02]}}, "rock salt": {"search": "PET-MAD relaxed 51 starts, of which 33 kept this phase, and r²SCAN+rVV10 refined 3.", "r²SCAN+rVV10": {"a_A": 4.609, "volume_per_cation_site_A3": 24.48, "by_element": {"Ga": {"coordination": 4.2, "bond_A": 2.055, "bader_charge_e": 1.58}, "Y": {"coordination": 5.5, "bond_A": 2.36, "bader_charge_e": 2.01}, "N": {"coordination": 4.2, "bond_A": 2.144, "bader_charge_e": -1.76}}}, "PBEsol": {"a_A": 4.595}, "LDA": {"a_A": 4.556}, "gap_eV": {"r²SCAN+rVV10": 1.84, "PBEsol": 1.41, "LDA": 1.58, "HSE06": 2.53}, "last_filled_and_first_empty_levels'_shifts_from_the_wurtzite_phase_eV": {"HSE06": [0.53, 0.15]}}, "zinc blende": {"search": "PET-MAD relaxed 51 starts, of which 51 kept this phase, and r²SCAN+rVV10 refined 2.", "r²SCAN+rVV10": {"a_A": 4.798, "volume_per_cation_site_A3": 27.62, "by_element": {"Ga": {"coordination": 4.0, "bond_A": 1.981, "bader_charge_e": 1.58}, "Y": {"coordination": 4.0, "bond_A": 2.234, "bader_charge_e": 1.96}, "N": {"coordination": 3.6, "bond_A": 2.046, "bader_charge_e": -1.74}}}, "r²SCAN": {"a_A": 4.811}, "PBEsol": {"a_A": 4.795}, "LDA": {"a_A": 4.751}, "gap_eV": {"r²SCAN+rVV10": 1.97, "r²SCAN": 1.99, "PBEsol": 1.56, "LDA": 1.67, "HSE06": 2.76}, "last_filled_and_first_empty_levels'_shifts_from_the_wurtzite_phase_eV": {"HSE06": [0.08, -0.06]}}}, "r²SCAN+rVV10_structure_of_the_wurtzite_phase": {"cell_A": [[10.378, 0.0, 0.0], [0.0, 11.984, 0.0], [0.0, 0.0, 10.642]], "fractional_positions": {"Ga": "0.0001 0.0071 0.9880; 0.1681 0.2380 0.9936; 0.9896 0.0101 0.5074; 0.1427 0.2564 0.5101; 0.9924 0.1700 0.7541; 0.1571 0.4099 0.7540; 0.9908 0.6676 0.2648; 0.1515 0.9213 0.2584; 0.9868 0.4930 0.5182; 0.9925 0.6707 0.7444; 0.1577 0.9207 0.7484; 0.3355 0.1760 0.2627; 0.5044 0.4075 0.2668; 0.5177 0.2485 0.5088; 0.5008 0.7519 0.0001; 0.5220 0.9229 0.2548; 0.5053 0.9096 0.7514; 0.8351 0.2503 0.9924; 0.6820 0.0017 0.5110; 0.8351 0.2509 0.5184; 0.6788 0.1638 0.7478; 0.8306 0.4150 0.7518; 0.6593 0.4931 0.9976; 0.8419 0.9079 0.2571; 0.6861 0.4997 0.5098; 0.8320 0.7424 0.5084; 0.6746 0.6669 0.7581; 0.8443 0.9196 0.7411", "Y": "0.0057 0.1512 0.2454; 0.1564 0.4075 0.2430; 0.9915 0.4942 0.9756; 0.1441 0.7664 0.0136; 0.1452 0.7614 0.4883; 0.3335 0.9982 0.0114; 0.5040 0.2530 0.9971; 0.3378 0.0077 0.4704; 0.3253 0.1591 0.7293; 0.5122 0.4184 0.7291; 0.3365 0.4967 0.0026; 0.3370 0.6761 0.2470; 0.3256 0.4891 0.4896; 0.5209 0.7573 0.5040; 0.3255 0.6776 0.7521; 0.6798 0.9969 0.9826; 0.6722 0.1603 0.2596; 0.8305 0.4184 0.2548; 0.8303 0.7546 0.9875; 0.6713 0.6635 0.2375", "N": "0.9980 0.9776 0.1730; 0.1833 0.2312 0.1791; 0.9879 0.1695 0.4569; 0.1321 0.4092 0.4503; 0.9996 0.0089 0.6901; 0.1399 0.2565 0.6921; 0.9988 0.1690 0.9427; 0.1674 0.3935 0.9426; 0.9962 0.5226 0.1845; 0.1488 0.7596 0.2340; 0.9767 0.6486 0.4510; 0.1393 0.9437 0.4345; 0.9957 0.4995 0.7083; 0.1412 0.7628 0.7009; 0.9976 0.6678 0.9233; 0.1543 0.9356 0.9299; 0.3406 0.0043 0.2316; 0.4911 0.2512 0.2114; 0.3297 0.1980 0.4567; 0.5290 0.4094 0.4602; 0.3356 0.9711 0.6882; 0.5197 0.2346 0.6929; 0.3258 0.1676 0.9355; 0.5094 0.4236 0.9326; 0.3459 0.4890 0.2290; 0.5076 0.7741 0.1881; 0.3348 0.6744 0.4614; 0.5334 0.9329 0.4357; 0.3120 0.4935 0.7054; 0.5224 0.7498 0.7090; 0.3321 0.6814 0.9745; 0.5028 0.9022 0.9330; 0.6855 0.9848 0.1935; 0.8405 0.2495 0.1759; 0.6795 0.1647 0.4679; 0.8341 0.4083 0.4667; 0.6749 0.9973 0.6993; 0.8342 0.2515 0.7017; 0.6840 0.1726 0.9327; 0.8089 0.4064 0.9363; 0.6458 0.4843 0.1823; 0.8514 0.7556 0.1977; 0.6868 0.6526 0.4454; 0.8388 0.9139 0.4491; 0.6936 0.5147 0.6922; 0.8319 0.7539 0.6968; 0.6511 0.6543 0.9490; 0.8595 0.9249 0.9198"}}, "notes_on_the_results": {"doubts": ["In r²SCAN, the rock salt phase distorted past our own limit of 0.40 Å rms. It ended 0.60 Å rms from that lattice's sites."]}, "run_times": ["one phase's search with PET-MAD, and its r²SCAN+rVV10 relaxations in our DFT code, 3 runs (96 atoms): 193 to 502 s each on 4 vCPUs (AMD EPYC).", "one phase's search with PET-MAD, and its r²SCAN+rVV10 relaxations in our DFT code, 3 runs (96 atoms): 202 to 460 s each on 8 vCPUs (AMD EPYC, Intel Xeon).", "one route's r²SCAN+rVV10 relaxations and elastic bands in our DFT code, with starts and steps from PET-MAD (96 atoms): 1,222 s on 4 vCPUs (AMD EPYC).", "r²SCAN+rVV10 single points in our DFT code, with a search for lower electronic states and Bader charges (96 atoms): 661 s on 16 vCPUs (AMD EPYC).", "the phases, bands and saddle relaxed again in r²SCAN, in our DFT code, with steps from PET-MAD (96 atoms): 1,042 s on 8 vCPUs (AMD EPYC).", "r²SCAN single points in our DFT code, with a search for lower electronic states (96 atoms): 270 s on 16 vCPUs (AMD EPYC).", "the phases, bands and saddle relaxed again in PBEsol, in our DFT code, with steps from PET-MAD (96 atoms): 830 s on 8 vCPUs (AMD EPYC).", "PBEsol single points in our DFT code, with a search for lower electronic states (96 atoms): 66 s on 16 vCPUs (AMD EPYC).", "the phases, bands and saddle relaxed again in LDA, in our DFT code, with steps from PET-MAD (96 atoms): 729 s on 8 vCPUs (AMD EPYC).", "LDA single points in our DFT code, with a search for lower electronic states (96 atoms): 157 s on 16 vCPUs (Intel Xeon).", "HSE06 single points in our DFT code, with a search for lower electronic states (96 atoms): 59 s on one H100."]}